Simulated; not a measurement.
{"formula": "V2MoTe6", "space_group": "C2/m", "property": "band gap", "method": {"name": "HSE06, without phonons or spin–orbit coupling", "program": "dft", "known_error": "In our tests HSE06 left no gap in two magnets that are measured to have one of about 1 eV or more."}, "notes": ["The calculation keeps the crystal's symmetry, so it could miss a gap that needs orbitals or charges to order, or atoms to pair.", "The remaining notes are on the crystal's structure and ground state.", "r²SCAN+rVV10 can give a metal moments that are too large, or that the real one lacks, and can choose the wrong order."], "caution": "Some of these results are doubtful; see the notes after them.", "values": {"band_gap_eV": 0.0}, "structure": {"cell": {"a": 17.423, "b": 3.571, "c": 8.149, "beta": 113.23}, "sites": [["V", "4i", 0.3482, 0, 0.6988], ["Mo", "2a", 0, 0, 0], ["Te", "4i", 0.1687, 0, 0.0764], ["Te", "4i", 0.1729, 0, 0.5685], ["Te", "4i", 0.495, 0, 0.2528]], "relaxed_in": "r²SCAN+rVV10", "starting_structure": "a calculated one from the Alexandria database"}, "ground_state": {"method": "r²SCAN+rVV10", "program": "dft", "energy_above_hull_meV_per_atom": 122, "band_gap_eV": 0.0, "band_gap_with_spin_orbit_eV": 0.0, "magnetic_order": "antiferromagnetic"}, "notes_on_the_results": {"notes": ["HSE06's state is the lower of two that were found with the d or f orbitals filled differently, by 10 meV per atom.", "The moments change markedly in HSE06: one on Mo is 1.00 μB, against 0.00 μB in r²SCAN+rVV10.", "The remaining notes are on the crystal's structure and ground state.", "Against the structure on which the magnetic orders were first compared, the lowest one's relaxation shifts atoms by up to 0.11 Å.", "The ground state's bands, in r²SCAN+rVV10, touch or overlap only slightly, and that functional can close a real gap."]}, "run_times": {"this_property": ["HSE06 single point with band energies, 2 runs (9 atoms, 80 k-points, bands at 10 k-points, spin-polarised): 2.2 to 3.1 min each on 16 vCPUs (AMD EPYC).", "PBEsol+U single point, 8 runs (9 atoms, 15 k-points, spin-polarised): 9 to 15 s each on 4 vCPUs (AMD EPYC), summing to 96 s.", "PBEsol+U search for the lowest filling of the orbitals (9 atoms, 15 k-points, spin-polarised, light settings): 2.1 min on 4 vCPUs (AMD EPYC).", "Together these used 99 vCPU-minutes."]}}